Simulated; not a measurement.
{"formula": "Ba2Cu2FeF12", "space_group": "P-1", "property": "refractive index and optical absorption", "method": {"name": "r²SCAN+U by independent particles, moved to HSE06's gap, without excitons, local fields, phonons or spin–orbit coupling", "program": "dft", "known_error": "We have no test on magnets, and in our tests on 54 other crystals with direct gaps over 1.2 eV, it missed the refractive index measured below the gap by 3% on average."}, "notes": ["Those differ slightly, which adds to the error of any difference between the runs, and can by itself fail a check.", "HSE06 can hold up moments and open a false gap in a compound that is really a metal, as many with one d electron or a mixed valence are.", "The onsets share the error of HSE06's gap. In our tests on 44 magnetic insulators of 3d metals, HSE06 missed the measured gap, mostly an edge of absorption, by 0.7 eV on average, and was usually too wide.", "The remaining notes are on the crystal's structure and ground state.", "r²SCAN+U can choose the wrong magnetic order, or give one to a crystal that really has none."], "caution": "Some of these results are doubtful; see the notes after them.", "structure": {"cell": {"a": 5.317, "b": 6.872, "c": 7.36, "alpha": 64.7, "beta": 70.19, "gamma": 73.86}, "sites": [["Ba", "2i", 0.2078, 0.295, 0.2664], ["Cu", "2i", 0.4408, 0.7247, 0.3353], ["Fe", "1a", 0, 0, 0], ["F", "2i", 0.0411, 0.7149, 0.0035], ["F", "2i", 0.0953, 0.888, 0.2657], ["F", "2i", 0.2559, 0.4672, 0.5424], ["F", "2i", 0.3275, 0.8448, 0.5395], ["F", "2i", 0.3777, 0.0201, 0.8479], ["F", "2i", 0.4769, 0.3998, 0.8615]], "relaxed_in": "r²SCAN+U (U = 2.5 eV on Fe)", "starting_structure": "a guess, made by putting other elements into another crystal's structure, and relaxing or resizing it with learned potentials"}, "values": {"refractive_index_at_long_wavelengths": 2.1, "electronic_permittivity": 4.64, "refractive_index_at_589_nm": 1.67, "refractive_index_at_589_nm_by_polarisation": {"at 54° from b": 1.51, "at 36° from c": 1.74, "at 17° from a": 1.77}, "birefringence_at_long_wavelengths": 1.075, "birefringence_at_589_nm": 0.257, "abbe_number": null, "onset_of_direct_absorption_at_1_per_μm_eV": 0.75, "onset_above_band_gap_eV": 0.06, "onset_of_direct_absorption_at_10_per_μm_eV": 0.82, "direct_absorption_at_589_nm_per_μm": 0.45, "efficiency_of_an_ideal_solar_cell_0.5_μm_thick_by_direct_absorption_percent": 7.8}, "ground_state": {"method": "r²SCAN+U", "program": "dft", "energy_above_hull_meV_per_atom": 0, "magnetic_order": "antiferromagnetic", "kind_of_order_is_decided_in_this_method": false}, "notes_on_the_results": {"notes": ["Every transition is moved up by 0.56 eV, which makes the least direct gap 0.75 eV, as in HSE06. The band gap in HSE06 is 0.69 eV, and without phonons nothing is absorbed between the two.", "The transition across r²SCAN+U's least direct gap is weak: its Kane energy 2|p|²/m is 0.04 eV, as a mean over polarisations. No transition at that point up to 3.0 eV higher has a mean Kane energy of 1 eV. But absorption is strong just above that gap, so the transition across the least direct gap doesn't describe the edge.", "Some polarisation reaches 1 per μm at 0.75 eV, but from 1.01 to 2.15 eV none does, and only at 2.97 eV do they all. The first polarisation lies at 51° from b and the last at 45° from c, 23° apart. In between, the strongest absorption falls back to 0.00 per μm, at 1.12 eV.", "Up to 8 eV, the mean ε₂, smoothed, has 5 peaks, of which the lowest in energy and the most prominent are 8.4 at 0.9 eV, 1.8 at 4.5 eV, 2.0 at 5.3 eV and 0.67 at 7.6 eV.", "Light of 589 nm lies above the direct gap, so the index there is the real part of a complex one, which we haven't tested and which can change fast with the wavelength. The mean index rises by 0.1305 from 656 to 486 nm, for an Abbe number of 5.2, which doesn't count, since the crystal absorbs at or near those wavelengths.", "The mean indices, the absorption, its onsets and the efficiency are from n and k averaged over the three principal polarisations, whose permittivities are the eigenvalues of the complex tensor. The electronic permittivity is the mean of those eigenvalues in the static limit, and so needn't be the mean index squared. At 589 nm the three polarisations have indices of 1.51, 1.74 and 1.77, and coefficients 4πk/λ of 0.42, 0.72 and 0.21 per μm. The onsets that are given for single polarisations are for linear ones, which needn't be these. Where the polarisations differ much, a real film or powder can be far from their mean, depending on its grains' size and orientation.", "Sunlight (AM1.5G) offers 60.8 mA/cm² above the band gap of 0.69 eV, of which a film 500 nm thick on a mirror, with no reflection at its front, absorbs 21.7 by direct transitions. With only the radiative loss of a perfect absorber with that gap, a film's efficiency would be 7.8%. That is as uncertain as the absorption near the edge.", "At photon energies where a polarisation has a negative ε₁ and an ε₂ under 0.05, it reflects light and hardly absorbs it, so its k counts as zero in the absorption, the onsets and the efficiency. That holds for a uniform film, and for these smeared lines, which have no far tails. Lines with tails could absorb much of that light, and so could a film of very fine grains, unless all three ε₁ are negative. Counting that k would raise the efficiency from 7.8 to 13.3%. Part of the solar current comes from photon energies at which a polarisation has a negative ε₁, and a flat face would reflect over 90% of its light. Leaving those k out would lower the efficiency from 7.8 to 7.0%.", "The shift exceeds the gap that it corrects, so the strength of the absorption near the edge is uncertain. Where that absorption is strong, the index is uncertain too, even at long wavelengths. In a magnet one shift for all transitions is crude, and those within an ion's own shell, which colour many such crystals, are missing.", "The remaining notes are on the crystal's structure and ground state.", "The magnetic order is undecided, since the lowest states are too close to rank with confidence.", "The crystal has moments on Cu, which has no U, and in our tests on such compounds so narrow a gap in r²SCAN+U was typically a seventh of HSE06's."]}, "run_times": {"this_property": ["HSE06 single point with band energies, 2 runs (34 atoms, 18 k-points, spin-polarised): 1.8 min (bands at 7 k-points) and 1.9 min (bands at 6 k-points) on 16 vCPUs (AMD EPYC).", "PBEsol+U single point, 2 runs (34 atoms, 6 k-points, spin-polarised): 16 to 17 s each on 4 vCPUs (AMD EPYC).", "PBEsol+U search for the lowest filling of the orbitals (34 atoms, 6 k-points, spin-polarised, light settings): 1.9 min on 4 vCPUs (AMD EPYC).", "HSE06 single point with band energies (34 atoms, 18 k-points, bands at 6 k-points, spin-polarised): 26 min on 16 vCPUs (AMD EPYC).", "r²SCAN+U single point with independent-particle optics, 2 runs (34 atoms, 105 k-points, spin-polarised): 87 s (1 k-point for the optics, 69 empty bands) and 77 min (129 empty bands) on 16 vCPUs (AMD EPYC).", "Together these used 29 vCPU-hours."]}}